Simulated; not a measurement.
{"formula": "V4GaC2Sb", "space_group": "P-6m2", "property": "magnetic ground state among collinear orders", "method": {"name": "r²SCAN", "program": "dft", "known_error": "On metals of V to Ni other than oxides and halides in our tests, it told rightly whether a magnet has a net moment or is an antiferromagnet in 82 of 96, made strong magnets' net moments 14% too large on average, and gave moments to 13 of 22 that have no magnetic order. Its competing phases and elements may have used any of our builds. Put on one zero, their energies agreed within 0.13 meV per atom in nine of ten, but about one magnetic run in fifty ended in another state."}, "notes": ["The moments are spins alone, and a site's is that within a sphere whose radius is about 0.4 of its atom's shortest bond.", "A label such as V1 counts that element's sites, in the structure's order.", "The values with spin–orbit coupling rest on a further run, with no atom moved and the spins started along c. All the others leave it out.", "Moments that are too large can reverse the polarisation's sign, as they do in iron.", "In our tests r²SCAN made most magnetic metals' net moments too large, a few by over half. A weak moment can be several times too large, and even a large one may not be real."], "caution": "Some of these results are doubtful; see the notes after them.", "structure": {"cell": {"a": 3.06, "c": 12.552}, "sites": [["V", "2g", 0, 0, 0.3262], ["V", "2h", "1/3", "2/3", 0.1627], ["Ga", "1a", 0, 0, 0], ["C", "2i", "2/3", "1/3", 0.2446], ["Sb", "1d", "1/3", "2/3", 0.5]], "relaxed_in": "r²SCAN", "starting_structure": "a calculated one from the Open Quantum Materials Database"}, "values": {"magnetic_order": "ferromagnetic", "kind_of_order_is_decided_in_this_method": false, "net_moment_μB_per_formula_unit": 0.98, "magnetisation_T": 0.11, "site_moments_μB": {"V1": 0.52, "V2": -0.18}, "spin_polarisation_at_fermi_level_percent": -2, "with_spin_orbit": {"sizes_of_spin_moments_μB": {"V": {"from": 0.18, "to": 0.54}}, "net_spin_moment_μB_per_formula_unit": 1.0}, "without_it_on_the_same_k_points": {"sizes_of_spin_moments_μB": {"V": {"from": 0.18, "to": 0.54}}, "net_spin_moment_μB_per_formula_unit": 1.01}, "list_of_orders": [{"order": "spins opposed in all of the V1–V2 pairs at 2.71 Å, none of the V1–V1 pairs at 3.06 Å and all of the V2–V2 pairs at 4.08 Å", "energy_meV_per_magnetic_atom": -0.2}, {"order": "parallel spins", "energy_meV_per_magnetic_atom": 0}, {"order": "spins opposed in 2/3 of the V1–V1 pairs at 3.06 Å (0.5 μB on only half of the V)", "energy_meV_per_magnetic_atom": 3.7}]}, "ground_state": {"method": "r²SCAN", "program": "dft", "energy_above_hull_meV_per_atom": 107}, "notes_on_the_results": {"notes": ["By their coarse meshes of k-points, the list's energies can be several meV off.", "The polarisation is averaged over about 0.1 eV, and is negative since it favours the minority spin.", "The magnetic order is undecided, since the lowest states are too close to rank with confidence. One of them has opposed spins and no net moment, and the values are for another.", "This is the lowest state found from 19 collinear starts. The list's distances and energies, per magnetic atom, are from rougher runs with fewer k-points, on the structure relaxed from parallel spins. The differences below zero are too small for those runs to tell, and the lowest had no final run. The list leaves out the state without moments, which lies at +17.0. The atoms that count as magnetic here are half of the V."]}}